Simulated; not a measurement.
{"formula": "CsCdAuS2", "space_group": "Cmme", "property": "an insulator's quasiparticle gap, as photoemission measures it", "method": {"name": "a repeat of G₀W₀, starting from the crystal as relaxed in r²SCAN+rVV10", "program": "VASP 6.6.1", "settings": {"start": "r²SCAN"}, "as_run": ["G₀W₀ was repeated only on a coarser k-mesh and with the smaller bases, with no estimate of the repeat's own error. The corrections for finer meshes and for the largest basis are our DFT code's in both results, and are unchecked."], "by_quantity": ["band gap, least direct gap: G₀W₀ from r²SCAN"], "the_first_calculation_in_general": "One step of many-body perturbation theory corrects a starting functional's band edges for screened exchange and correlation. Excitons, phonons and spin–orbit coupling, which usually lower absorption edges, are left out. Started from r²SCAN it averaged 0.1 eV above 24 simple solids' measured gaps, and started from HSE06 0.3, scattering by 0.2. From r²SCAN, shallow filled d levels left gaps too narrow, by 1.4 eV in CuCl and 0.5 in ZnO, probably partly because our basis is incomplete. Our DFT code calculates the quasiparticle levels. Our own scripts extrapolate them in plane waves and k-points, interpolate the corrections onto the crystal's denser bands, and for heavy atoms may estimate spin–orbit coupling from its effect in r²SCAN."}, "caution": "Some of these results are doubtful; see the notes after them.", "structure": {"cell": {"a": 6.532, "b": 13.949, "c": 6.056}, "sites": [["Cs", "4g", 0, 0.25, 0.2713], ["Cd", "4a", 0.25, 0, 0], ["Au", "4d", 0, 0, 0.5], ["S", "8m", 0, 0.1103, 0.7869]], "relaxed_in": "r²SCAN+rVV10", "starting_structure": "a measured one from the Crystallography Open Database"}, "values": {"band_gap_by_G₀W₀_from_r²SCAN_in_eV": 3.59, "least_direct_gap_by_G₀W₀_from_r²SCAN_in_eV": 3.76, "excess_of_the_least_direct_gap_over_the_band_gap_by_G₀W₀_from_r²SCAN_in_eV": 0.18}, "notes_on_the_results": {"notes": ["VASP repeated G₀W₀ from r²SCAN on the ground state's structure, with its own PAW files, on 6 k-points. A band edge lies off that mesh, so the two codes are taken to differ there as they do on it. VASP also repeated the runs that extrapolate the basis, up to a cutoff of 165 eV in the screening, on a coarse mesh. The corrections for finer meshes and higher cutoffs are our DFT code's.", "Band gap by G₀W₀: 3.59 eV with VASP's runs in place of those of our DFT code, against 3.65 from our DFT code alone. The least direct gap is 3.76 eV, against 3.91.", "G₀W₀ was repeated only on a coarser k-mesh and with the smaller bases, with no estimate of the repeat's own error. The corrections for finer meshes and for the largest basis are our DFT code's in both results, and are unchecked."]}, "run_times": {"this_calculation": ["VASP, G₀W₀@r²SCAN quasiparticle energies with their ground state, 2 runs (10 atoms, 6 k-points): 4.8 min (688 bands, 100 eV screening cutoff) and 12 min (736 bands, 105 eV screening cutoff) on 16 vCPUs.", "VASP, G₀W₀@r²SCAN quasiparticle energies with their ground state (10 atoms, 6 k-points, 1,380 bands, 165 eV screening cutoff): 12 min on 60 vCPUs (Intel Xeon).", "Together these used 16 vCPU-hours."]}}